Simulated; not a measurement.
{"formula": "ZrSiS", "space_group": "P4/nmm", "property": "the elastic constants, and the bulk, shear and Young's moduli", "method": {"name": "small strains, starting from the crystal as relaxed in revPBE", "program": "our DFT code", "run_in": "revPBE", "as_run": ["Our DFT code strained the relaxed crystal, in revPBE."], "in_general": "The cell is strained slightly along each independent direction, its atoms are relaxed, and the elastic constants are read from the stresses, in the ground state's own method and magnetic order. The moduli are Hill's means for a dense polycrystal at 0 K. They say how a perfect crystal gives at first, and nothing of when it yields or breaks. Our DFT code, VASP or ABINIT gives the forces and stresses, and our own scripts fit the constants to them. Outside our DFT code they also relax the atoms, and they correct VASP's stress for its cutoff."}, "notes": ["Our DFT code strained the relaxed crystal, in revPBE."], "structure": {"origin_choice": 2, "cell": {"a": 3.568, "c": 8.192}, "sites": [["Zr", "2c", 0.25, 0.25, 0.2681], ["Si", "2a", 0.75, 0.25, 0], ["S", "2c", 0.25, 0.25, 0.623]], "relaxed_in": "revPBE", "starting_structure": "a measured one from the Crystallography Open Database"}, "values": {"bulk_modulus_in_GPa": 120, "shear_modulus_in_GPa": 84, "Young's_modulus_in_GPa": 204}, "notes_on_the_results": {"notes": ["Elastic constants in GPa (atoms relaxed under strains of about 2%, x along a and y in the plane of a and b): C₁₁ = 247, C₁₂ = 67.4, C₁₃ = 73.9, C₃₃ = 166, C₄₄ = 81.8, C₆₆ = 119.", "A polycrystal, by Hill's mean: bulk modulus 120 GPa, shear modulus 83.8 GPa, Young's modulus 204 GPa, Poisson's ratio 0.22."]}, "run_times": {"this_calculation": ["Our DFT code, revPBE relaxation in a fixed cell for the elastic constants, 4 runs (6 atoms, 3,249 k-points): from 17 s to 28 s (both of those: 5 steps) on 16 vCPUs, summing to 96 s."]}}